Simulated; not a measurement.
{"formula": "Li2AcBS4", "space_group": "I-42m", "property": "relaxed structure and formation energy", "method": {"name": "r²SCAN", "program": "dft", "known_error": "On compounds other than oxides and halides in our tests, it missed measured formation enthalpies by 0.06 eV per atom and volumes by 1.6% on average."}, "notes": ["A learned potential took the relaxation's first steps, and DFT finished it. No distortion of lower symmetry was looked for, except any that an order of spins or orbitals brings, so the crystal may be unstable against one.", "The values with spin–orbit coupling rest on a further run, with no atom moved. All the others leave it out.", "The hull is built from a list of measured and predicted phases of these elements, in the same method. Most of those were relaxed by a learned potential and then loosely by DFT, which in a few left the potential's cell as it was.", "Our list of phases has no other structure of this formula, so none was compared.", "Actinium has no stable isotope, so this crystal is radioactive.", "The gap in r²SCAN is typically 20 to 30% too narrow, by our tests."], "values": {"formation_energy_eV_per_atom": -1.54, "energy_above_hull_meV_per_atom": 27, "cohesive_energy_eV_per_atom": 4.63, "band_gap_eV": 2.28, "gap_is_direct": true, "least_direct_gap_eV": 2.28, "density_g_per_cm3": 4.16, "volume_Å3_per_atom": 18.98, "magnetic_order": "none", "formation_energy_with_spin_orbit_eV_per_atom": -1.538, "band_gap_with_spin_orbit_eV": 2.29, "least_direct_gap_with_spin_orbit_eV": 2.29, "dimensions_of_bonding": 3, "is_polar": false, "nearest_neighbours_Å": {"B–S": 1.95, "Li–S": 2.46, "Ac–S": 3.09}, "neighbours": {"Li": "4 S at 2.46 Å [LiS₄, with angles of 96 and 143°]", "Ac": "8 S (4 at 3.09 and 4 at 3.10 Å) [AcS₈ triangular dodecahedron]", "B": "4 S at 1.95 Å", "S": "1 B at 1.95 Å, 2 Li at 2.46 Å and 2 Ac at 3.09 and 3.10 Å"}, "shortest_distances_of_other_pairs_Å": {"Li–Ac": 3.69, "Li–Li": 3.76}, "lowest_mixture_of_other_formulas": [{"formula": "AcBS3", "space_group": "Pna2_1", "share_of_atoms": 0.625, "formation_energy_eV_per_atom": -1.6, "structure_is_by_analogy": true}, {"formula": "Li2S", "space_group": "Fm-3m", "share_of_atoms": 0.375, "formation_energy_eV_per_atom": -1.511, "structure_is_from": "the Materials Project"}], "energy_above_that_mixture_meV_per_atom": 27}, "structure": {"cell": {"a": 6.359, "c": 7.511}, "sites": [["Li", "4d", 0, 0.5, 0.25], ["Ac", "2a", 0, 0, 0], ["B", "2b", 0, 0, 0.5], ["S", "8i", 0.1787, 0.1787, 0.3534]], "relaxed_in": "r²SCAN", "before_relaxation": {"source": "a calculated one from the Alexandria database", "space_group": "I-42m", "cell": {"a": 6.375, "c": 7.505}, "sites": [["Li", "4d", 0, 0.5, 0.25], ["Ac", "2a", 0, 0, 0], ["B", "2b", 0, 0, 0.5], ["S", "8i", 0.1784, 0.1784, 0.3533]]}}, "notes_on_the_results": {"notes": ["Through its 4 S, Li shares edges with 4 Ac, and corners with 4 Li (Li–S–Li 132°) and 4 B. Through its 8 S, Ac shares edges with 8 Li and 2 B, and corners with 8 Ac and 4 B. Through its 4 S, B shares edges with 2 Ac, and corners with 8 Li and 4 Ac.", "The formation energy is relative to bcc Li, fcc Ac, α-rhombohedral B and orthorhombic S₈.", "No moments survive from a start with parallel spins.", "The band gap is direct, at the zone-boundary point k = (0, 0, 1). Here k is in the reciprocal axes of the conventional cell."]}, "run_times": {"relaxation_and_ground_state": ["The learned potential PET-MAD, first guess at the structure, which DFT may not use (8 atoms): 10 s on 4 vCPUs (AMD EPYC).", "r²SCAN single point, 3 runs (8 atoms): from 5 s (45 k-points) to 22 s (75 k-points, spin-polarised) on 4 vCPUs (Intel Xeon), summing to 43 s.", "r²SCAN relaxation (8 atoms, 75 k-points, 5 steps): 19 s on 4 vCPUs (Intel Xeon).", "r²SCAN single point with band energies, 2 runs (8 atoms, 75 k-points): 9 s (bands at 17 k-points) and 15 s (bands at 61 k-points) on 4 vCPUs (Intel Xeon).", "r²SCAN+SOC single point with band energies (8 atoms, 45 k-points, bands at 7 k-points): 27 s on 4 vCPUs (Intel Xeon).", "Together these used 8.2 vCPU-minutes."]}}